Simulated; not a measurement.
{"film": "amorphous Ga–Zn oxide (Ga:Zn = 2:1)", "defect": "one added H", "method": "Plane-wave PAW DFT in VASP 6.6.1, with the potentials In_d, Ga_d_GW, Zn, O and H, at 450 eV, in a periodic amorphous cell of about 72 metal atoms, made self-consistent at the one k-point (¼, ¼, ¼). Each run begins with a rough one in PBEsol, which in a charged cell gives a BRMIX warning, as it starts from neutral atoms. Every run is a single point at a structure that r²SCAN relaxed in our DFT code, in a cell that a learned potential had quenched. A defect's structure is a minimum from a search about one site. It needn't be the lowest there, nor its charge the stable one. The cell has one defect for about 100 O, and a uniform background cancels any charge. Its O are matched to the perfect film's by the least movement, which also names any vacant site, and a distance from the defect is from the nearest of that site and its H. r²SCAN and LAK are meta-GGAs, and HSE06 is a screened hybrid. A quadrupole coupling, as NMR sees it, is C_Q = eQV_zz/h, where V_zz is the largest principal value in size of the electric field gradient at the nucleus, with the atoms at rest and no spin. η is that tensor's asymmetry, from 0 to 1, and near 1 the sign of C_Q means little. Q is 2.85783 for ²H, −25.58 for ¹⁷O, 772 for ¹¹⁵In, 107 for ⁷¹Ga and 122 for ⁶⁷Zn, in mb (Pyykkö, Mol. Phys. 116, 1328, 2018), the last good to 8%. The cores are frozen, so their polarisation is left out. The atoms described are any H, any hydroxyl's O, the nearest metal to any H on metal and, where electrons are trapped, the nearby metal or pair of metals whose spheres gain most s electrons in r²SCAN. Beside an H, those must also match the metals that hold the electrons in our DFT code. If that leaves no O or no metal, the most changed one is added, which is that within 4 Å whose 1s level the defect moves most, up or down. In, Ga and Zn count as bonded to O within 2.65, 2.35 and 2.5 Å, and to H within 2.45, 2.2 and 2.25, and H to O within 1.3.", "film's_making": "The film is modelled by 8 cubic, periodic and stoichiometric cells of 168 atoms, with no surface and no hydrogen of their own. A learned potential cooled each from a melt, at 10 K/ps from 1,900 to 700 K, at no pressure. r²SCAN relaxed the cells to zero pressure, though a cube keeps a shear stress of about 1 GPa, and aged them: it put a vacancy (neutral, and +2) or a proton at each O, or a hydride beside each metal atom, relaxed, undid that and relaxed again, and kept any form that was over 0.04 eV lower with no O–O or metal–metal bond. A wider search can still find lower ones. A sputtered or ALD film isn't made so, and its structure may differ.", "known_errors": "Against PySCF's r²SCAN with all electrons in 11 small molecules, the gradients at In, Ga and Zn were on average 10 to 12% too small with the usual potentials, and 2 to 4% with semicore ones, which free the next s and p shells. With either they were about 4% too small at O, and 3% too large at H. In four cells of amorphous InGaZnO₄, semicore potentials raised In's by 10%, Ga's by 9% and Zn's by 4%. No value here is corrected for that. In five defects' cells with the usual potentials, a cutoff of 600 eV or four k-points moved an element's in r²SCAN by under 1% on average. No larger cell was tried, and no second code has repeated a film.", "lab_check": "Against seven measured couplings of Zn, Ga and O in crystalline oxides and hydroxides, r²SCAN's median miss was 20%, which misses our bar of 15%, LAK's 20% and HSE06's 18%. r²SCAN's were 20 to 26% too small at three Ga, 43% at the one Zn, and up to 17% too large at three O. With semicore potentials, which we tried afterwards, its median miss was 18%. We found none at In or H, or in a film.", "series": "Quadrupole couplings: added H atoms in amorphous Ga–Zn oxide (Ga:Zn = 2:1)", "cell": {"name": "cell 1, site 114", "atoms_with_no_defect": "Ga48 Zn24 O96", "side_Å": 12.83, "film's_density_g/cm³": 5.08}, "charge": "+1", "hydrogen_is": "a hydroxyl", "atoms_within_4_Å_of_the_defect_or_described_below,_by_their_numbers_in_this_cell,_xyz_in_Å": "H 168: 0.00 0.00 0.00; O 108: 0.54 -0.58 0.56; O 112: -1.74 0.76 1.07; Zn 63: -0.79 -0.73 2.02; Ga 1: 1.67 0.72 1.63; O 92: 1.32 2.10 0.48; O 114: -0.85 -1.43 -1.92; O 150: -0.31 1.79 -2.03; Zn 60: 1.56 1.82 -1.45; Ga 45: -1.04 0.24 -2.77; Ga 32: 0.50 -2.61 -1.58; Ga 30: -3.10 0.11 0.03; O 91: 2.42 0.17 -1.95; O 81: 0.72 0.05 3.16; O 84: -2.71 0.57 -1.72; Ga 34: 3.09 -0.93 -0.68; O 74: 3.16 -0.29 1.02; O 134: 2.11 -2.53 -0.76; O 140: -3.22 -1.79 -0.25; O 86: -0.82 -3.61 -0.61; Ga 20: -2.21 -2.69 -1.52; Ga 9: -1.25 3.30 -1.53; Ga 22: -2.35 1.95 2.34; O 157: -1.07 3.72 0.32; O 158: -2.34 -1.50 2.74; Ga 18: 0.77 3.78 0.94; O 160: 0.56 -0.31 -3.94", "nuclei": [{"nucleus": "²H of atom 168", "is": "a hydroxyl's H", "neighbours_(and_how_many_O_each_metal_has)": "nearest O at 0.968 and 2.18 Å; its O has Zn at 1.98 Å (4 O), Ga at 2.03 Å (5 O)", "C_Q_MHz": {"r²SCAN": 0.292, "LAK": 0.293, "HSE06": 0.295}, "η": {"r²SCAN": 0.04, "LAK": 0.04, "HSE06": 0.04}}, {"nucleus": "¹⁷O of atom 108", "is": "a hydroxyl's O", "neighbours_(and_how_many_O_each_metal_has)": "Zn at 1.98 Å (4 O), Ga at 2.03 Å (5 O); H at 0.968 Å", "from_the_defect_Å": 0.97, "in_the_perfect_film": "Ga at 1.79 Å (4 O), Zn at 1.90 Å (4 O), Ga at 1.96 Å (5 O)", "moved_from_there_Å": 0.31, "in_the_perfect_film_in_r²SCAN": {"C_Q_MHz": 5.86, "η": 0.56}, "C_Q_MHz": {"r²SCAN": -6.02, "LAK": -6.33, "HSE06": -6.04}, "η": {"r²SCAN": 0.45, "LAK": 0.42, "HSE06": 0.43}}, {"nucleus": "⁷¹Ga of atom 32", "is": "the most changed metal within 4 Å", "neighbours": "O at 1.81, 1.83, 1.89 and 1.92 Å; nearest metal Ga at 2.72 Å", "from_the_defect_Å": 3.09, "in_the_perfect_film": "O at 1.79, 1.84, 1.84 and 1.91 Å; nearest metal Ga at 2.77 Å", "moved_from_there_Å": 1.18, "in_the_perfect_film_in_r²SCAN": {"C_Q_MHz": 23.5, "η": 0.52}, "C_Q_MHz": {"r²SCAN": -24.2, "LAK": -24.3, "HSE06": -25.2}, "η": {"r²SCAN": 0.67, "LAK": 0.67, "HSE06": 0.65}}], "other_atoms_within_4_Å": {"columns": "the atom (and its neighbours), its distance from the defect in Å, C_Q in MHz in the perfect film in r²SCAN, the same here in r²SCAN, LAK and HSE06, and η here in r²SCAN", "rows": ["O 112 (Ga2Zn) 2.18 4.52 -4.32 -4.14 4.45 1.00", "Zn 63 (4 O) 2.28 -28.4 -28.0 -28.0 -29.2 0.96", "Ga 1 (5 O) 2.44 -11.0 -11.0 -11.2 -11.4 0.58", "O 92 (Ga2Zn) 2.53 6.51 6.27 5.85 6.45 0.15", "O 114 (Ga3) 2.54 5.87 5.81 5.49 6.01 0.35", "O 150 (Ga2Zn) 2.73 6.05 5.95 5.52 6.18 0.58", "Zn 60 (4 O) 2.80 -10.0 -9.1 -9.2 -9.3 0.52", "Ga 45 (5 O) 2.96 -11.2 -11.2 -11.3 -11.7 0.69", "Ga 30 (4 O) 3.11 15.7 15.3 15.3 15.9 0.97", "O 91 (Ga2Zn) 3.11 5.25 5.31 4.97 5.51 0.52", "O 81 (Ga2Zn2) 3.24 3.33 2.71 2.55 2.82 0.66", "O 84 (Ga3) 3.26 5.56 5.62 5.19 5.82 0.28", "Ga 34 (4 O) 3.30 11.2 9.8 9.7 10.3 0.93", "O 74 (Ga3) 3.33 5.99 5.67 5.33 5.87 0.49", "O 134 (Ga3) 3.38 5.63 6.38 5.96 6.59 0.21", "O 140 (Ga3) 3.69 6.11 5.91 5.45 6.14 0.38", "O 86 (Ga3) 3.75 5.13 5.66 5.22 5.90 0.28", "Ga 20 (4 O) 3.80 -20.0 -20.7 -20.8 -21.4 0.49", "Ga 9 (4 O) 3.84 -9.5 -9.0 -9.1 -9.3 0.57", "Ga 22 (4 O) 3.85 -10.9 -10.1 -10.2 -10.3 0.41", "O 157 (Ga3) 3.89 6.74 6.62 6.31 6.76 0.30", "O 158 (Ga2Zn) 3.91 4.92 5.23 4.97 5.33 0.08", "Ga 18 (4 O) 3.98 15.4 14.7 14.9 15.5 0.41", "O 160 (Ga3) 3.99 5.57 5.03 4.69 5.23 0.48"]}, "run_times": ["r²SCAN ground state, with core levels and field gradients, in VASP, 2 runs (168 to 169 atoms): 340 to 550 s each on 16 vCPUs (Intel Xeon).", "LAK ground state, with core levels and field gradients, in VASP (169 atoms): 517 s on 16 vCPUs (AMD EPYC).", "HSE06 ground state, with core levels and field gradients, in VASP (169 atoms): 3,158 s on 16 vCPUs (Intel Xeon)."]}